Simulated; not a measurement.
{"formula": "BaCuSi", "space_group": "P2_13", "property": "surface energy and work function", "of": {"face": "(2 1 0)", "termination": "Cu, with Cu at 0.28 Å and Si at 0.71 Å beneath it as cut"}, "method": {"name": "r²SCAN on a slab", "program": "dft", "known_error": "In our r²SCAN tests, work functions were 0.2 eV too low on average and up to 0.7 (37 faces of 16 crystals), and five elements' mean surface energies within 21% of measurement; compounds' are untested."}, "notes": ["The surface stress is rough: in our test on one face of a metal, it went from 0.8 to 1.9 N/m with the mesh and the thickness.", "The slab is bare and stoichiometric. A learned potential (PET-OMat) chose its cut and starting positions, from which r²SCAN relaxed it. A reconstruction may have been missed, and no other thickness was tried."], "values": {"surface_energy_J_per_m2": 0.7, "work_function_eV": 2.95, "tensile_surface_stress_averaged_over_directions_N_per_m": 0.5, "outer_atoms_move_out_from_slab_middle_A": {"Cu": -0.65}}, "structure": {"cell": {"a": 6.618}, "sites": [["Ba", "4a", 0.1244, 0.1244, 0.1244], ["Cu", "4a", 0.3983, 0.3983, 0.3983], ["Si", "4a", 0.8413, 0.8413, 0.8413]], "relaxed_in": "r²SCAN", "starting_structure": "a calculated one from the Alexandria database", "slab": {"atoms": 48, "thickness_A": 11.8, "surface_cell": {"a": 6.62, "b": 14.8, "gamma": 90.0}}}, "ground_state": {"method": "r²SCAN", "program": "dft", "energy_above_hull_meV_per_atom": 21, "magnetic_order": "none"}, "notes_on_the_results": {"notes": ["The cut breaks 8.2 Ba–Ba (4.05 Å), 8.2 Ba–Cu (3.14 to 3.50 Å), 8.2 Ba–Si (3.24 to 3.41 Å) and 4.1 Cu–Si (2.37 Å) bonds per nm², for the two new faces together."]}, "run_times": {"this_property": ["The learned potential PET-OMat, first guess at the structure, which DFT may not use (12 atoms): 12 s on 4 vCPUs (AMD EPYC).", "The learned potential PET-OMat, screening and relaxations of candidate slabs, 3 runs (at most 112 atoms): from 51 s (1 face) to 3.2 min (8 faces) on 16 vCPUs, summing to 5.1 min.", "r²SCAN relaxation in a fixed cell, 5 runs (cell with vacuum): from 41 s (24 atoms, 36 k-points, 5 steps) to 2.1 min (48 atoms, 18 k-points, 6 steps) on 16 vCPUs, summing to 6.4 min.", "r²SCAN single point, 7 runs: from 46 s (24 atoms, 81 k-points, cell with vacuum) to 4.2 min (48 atoms, 36 k-points, cell with vacuum) on 16 vCPUs, summing to 9.8 min.", "r²SCAN single point (12 atoms, 792 k-points): 3.4 min on 4 vCPUs (Intel Xeon Platinum 8488C).", "Together these used 5.9 vCPU-hours.", "These runs were for 5 cuts of its faces together."]}}